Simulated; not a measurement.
{"formula": "NaH3Se2O6", "space_group": "P2_1/c", "property": "relaxed structure and ground state", "method": {"name": "vdW-DF2", "program": "VASP 6.6.1", "in_general": "The crystal is relaxed with density functional theory in VASP, a plane-wave PAW code, using vdW-DF2, a nonlocal van der Waals functional, with spin. DFT starts from a learned potential's guess (PET-MAD or PET-OMat) where that lies near the starting structure, and from the starting structure too where the guess goes far. A few collinear magnetic orders are tried wherever a moment survives, and the relaxation keeps the starting symmetry unless such an order lowers it. All this is at 0 K, for perfectly ordered crystals, without zero-point energy, spin–orbit coupling or a Hubbard U. VASP gives the energies, forces and stresses, and our own optimiser moves the atoms and the cell, with the stress corrected for the finite cutoff.", "caveats": ["In the real crystal, each H lies in one of two places at random. Here a third of them lie midway between those places, and the rest in one of them."]}, "structure": {"cell": {"a": 5.83, "b": 5.05, "c": 11.778, "beta": 118.78}, "sites": [["Na", "2a", 0, 0, 0], ["H", "2b", 0.5, 0, 0], ["H", "4e", 0.2693, 0.0559, 0.6642], ["Se", "4e", 0.3228, 0.6175, 0.832], ["O", "4e", 0.1277, 0.7132, 0.1931], ["O", "4e", 0.3391, 0.6818, 0.4592], ["O", "4e", 0.344, 0.2177, 0.6446]], "relaxed_in": "vdW-DF2", "starting_structure": "a calculated one from the Materials Cloud three-dimensional crystals database, as copied in the data set Massive Atomic Diversity", "before_relaxation": {"space_group": "P2_1/c", "cell": {"a": 5.742, "b": 4.739, "c": 11.572, "beta": 118.09}, "sites": [["Na", "2a", 0, 0, 0], ["H", "2b", 0.5, 0, 0], ["H", "4e", 0.2693, 0.029, 0.672], ["Se", "4e", 0.331, 0.6072, 0.8315], ["O", "4e", 0.1386, 0.7033, 0.1956], ["O", "4e", 0.3416, 0.6914, 0.4582], ["O", "4e", 0.3522, 0.2077, 0.6484]]}}, "values": {"volume_Å3_per_atom": 12.66, "density_g_per_cm3": 3.06, "formation_energy_eV_per_atom": -1.059, "band_gap_eV": 3.77, "least_direct_gap_eV": 3.89, "magnetic_order": "none"}, "notes_on_the_results": {"notes": ["Relaxed NaH₃Se₂O₆: space group P2_1/c, 24 atoms in the primitive cell, 12.66 Å³ per atom, 3.06 g/cm³", "Neighbours: Na has 6 O (2 at 2.38, 2 at 2.43 and 2 at 2.49 Å) [NaO₆ octahedron, angles 83 to 97°]. H1 has 2 O at 1.23 Å (180° apart). H2 has 1 O at 1.00 Å, and faces 1 O at 1.71 Å (O–H···O 177°). Se has 3 O (1 at 1.71, 1 at 1.77 and 1 at 1.89 Å) [SeO₃ trigonal pyramid]. O1 has 1 Se at 1.71 Å and 1 Na at 2.49 Å. O2 has 1 H at 1.23 Å, 1 Se at 1.77 Å and 1 Na at 2.43 Å. O3 has 1 H at 1.00 Å, 1 Se at 1.89 Å and 1 Na at 2.38 Å.", "Formation energy: −1.059 eV per atom, from bcc Na (space group Im-3m), H₂ molecules, trigonal Se (space group P3_121) and O₂ molecules.", "Magnetism: no moments survive from a start with parallel spins.", "Band gap (vdW-DF2): 3.77 eV, indirect, from Γ to the zone-boundary point k = (0.5, 0, 0). The least direct gap is 3.89 eV, at a point near k = (0.5, 0.15, 0). Here k is in the reciprocal axes of the conventional cell."]}, "run_times": {"this_calculation": ["The learned potential PET-MAD, first guess at the structure, which DFT may not use (24 atoms): 14 s on 4 vCPUs (AMD EPYC).", "VASP, vdW-DF2 single point, 2 runs (24 atoms): 65 s (64 k-points) and 67 s (18 k-points, spin-polarised, light settings) on 32 vCPUs (AMD EPYC).", "The learned potential PET-OMat, finite-difference Hessian to precondition DFT's relaxation (24 atoms): 16 s on 4 vCPUs (AMD EPYC).", "VASP, vdW-DF2 relaxation (24 atoms, 18 k-points, 7 steps): 4.8 min on 32 vCPUs (Intel Xeon).", "VASP, vdW-DF2 single point with band energies (24 atoms, 36 k-points, bands at 107 k-points): 3.0 min on 32 vCPUs (AMD EPYC).", "Together these used 5.4 vCPU-hours."]}}